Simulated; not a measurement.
{"formula": "Ga2AsP", "space_group": "I-42d", "property": "spin–orbit splittings at the band edges", "method": {"name": "r²SCAN with spin–orbit coupling", "program": "dft", "known_error": "In our tests on 11 semiconductors with no atom heavier than tellurium, r²SCAN's split-off energies were typically 5% under the measured ones (in Carrier and Wei, arXiv:cond-mat/0403409), while its gaps are usually too narrow, and its spin splittings have had only one test against measurement (Sakano et al., arXiv:1205.3005)."}, "notes": ["The bands, and so the gap, were made self-consistent with spin–orbit coupling, with no atom moved.", "The remaining notes are on the crystal's structure and ground state.", "The gap in r²SCAN is typically 20 to 30% too narrow, by our tests."], "values": {"r²SCAN_gap_without_the_coupling_eV": 1.65, "r²SCAN_gap_with_the_coupling_eV": 1.58, "valence_top_at": "Γ", "conduction_bottom_at": "Γ", "valence_split_off_energy_eV": 0.21, "valence_spin_splitting_meV": 0, "valence_spin_splitting_coefficient_α_eV_Å": "under 0.05", "conduction_spin_splitting_meV": 0, "conduction_spin_splitting_coefficient_α_eV_Å": "under 0.05"}, "measured": ["Measured on Ga2AsP (alloy, F-43m): band gap 2.0 eV (300 K).", "Measured on GaP0.5As0.5 (alloy, F-43m): band gap 2.05 eV."], "structure": {"cell": {"a": 5.558, "c": 11.105}, "sites": [["Ga", "8d", 0.2621, 0.25, 0.125], ["As", "4a", 0, 0, 0], ["P", "4b", 0, 0, 0.5]], "relaxed_in": "r²SCAN", "starting_structure": "a calculated one from the Alexandria database"}, "ground_state": {"method": "r²SCAN", "program": "dft", "energy_above_hull_meV_per_atom": 3, "magnetic_order": "none"}, "notes_on_the_results": {"notes": ["Without the coupling, the valence edge at Γ has three levels within 16 meV. With it, the second pair of levels there lies 12 meV lower than the first, and the third 213 meV lower. That fits one threefold level which the crystal field has split, with a split-off energy of 207 meV, though the levels' orbitals weren't examined.", "Without the coupling, the conduction edge isn't a threefold level that lies clear of the other bands, so it gets no split-off energy.", "Spins at the valence edge: the band's two branches lie within 1 meV of each other. Near Γ they have no splitting that is linear in k, or one with a coefficient under 0.05 eV Å.", "Spins at the conduction edge: the band's two branches lie within 1 meV of each other. Near Γ they have no splitting that is linear in k, or one with a coefficient under 0.05 eV Å.", "The remaining notes are on the crystal's structure and ground state.", "An estimate puts this formula's other structure higher. It rests on a stored DFT result in the DFT code's r²SCAN+rVV10, shifted by a fit to the scale of the DFT code's r²SCAN. Only the shift depends on a structure that a learned potential relaxed."]}, "run_times": {"this_property": ["r²SCAN+SOC single point with band energies (8 atoms, 75 k-points, with a search for the band edges): 55 s on 16 vCPUs (AMD EPYC)."]}}